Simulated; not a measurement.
{"subject": "Segregation of P in place of Ti to the (113) twin boundary of TiSi2 (C54)", "series": ["Guests in place of Ti at the (113) twin boundary of TiSi2 (C54), in which the guest changes", "P in place of Ti at the grain boundaries of TiSi2 (C54), in which the boundary changes"], "method": "Plane-wave PAW r²SCAN, at a cutoff of 360 eV, with no spin–orbit coupling, zero-point energy or entropy. The periodic cell has 144 sites and one guest for every 0.72 nm² of the boundary, 8.3 Å from its images. Its size is fixed, and its second boundary, whose atoms are held, is 14.3 Å away. The learned potential PET-MAD proposed forms at the boundary from 43 starts. r²SCAN relaxed 7 of those forms, mostly the likeliest to be lowest. The perfect crystal, in a cell of 96 sites, was searched likewise. Throughout, the perfect crystal included, the guest replaces one Ti atom. It may prefer another sort of site, which isn't compared here. A guest beside a vacancy wasn't tried, and a large one may lie lower there. Relaxations ran to 0.015 eV/Å, looser than the program's default, on 5 k-points with a Gaussian smearing of 0.25 eV. Each energy is a single point on 28 k-points, at a smearing of 0.15 eV, with a search for lower electronic states, extrapolated to no smearing. In those the program solves a few k-points and interpolates to the rest, which isn't its default, and the search's trials take a coarser mesh. The other cells' meshes are about as dense. The other methods are such single points on r²SCAN's lowest structures, scaled to their own volume of TiSi2: PBEsol (330 eV, lengths × 0.996) and RPBE (330 eV, lengths × 1.0114). Neighbours are an element's atoms up to 1.25 times as far as its nearest. A Bader charge is left out where the program warned that the basins are ill-defined. A segregation energy is a form's energy less that of the guest's lowest form in the perfect crystal, so a negative one means that the boundary binds it. Whether the guest would dissolve or precipitate isn't tested.", "known_errors": "In our tests on 6 cases in conducting compounds, twice the area moved the lowest segregation energy by 0.03 eV on average (3% of the mean size, and at most 0.05 eV), and the change in the work of separation by 0.02 eV on average (2% of the mean size, and at most 0.03 eV). Harder searches on other potentials found a form over 0.05 eV lower, in the bulk or at the boundary, in 1 of 20 random cases, and on the faces in 1 of 20. The wider cells were of NiAl, RuAl and TiN, the searches were in those, ZrN and TaN, and neither had a silicide or an antisite.", "lab_check": "Too few measurements could be compared to pass or fail our segregation energies in conducting compounds. Against the only one, a loosely measured free energy in NiAl, r²SCAN bound the guest too strongly, by 438% of the measured size.", "clean_boundary": {"method": "r²SCAN", "crystal": "C54", "disorientation_deg": 68.98, "energy_J_m2": 1.369, "excess_volume_A": 0.21, "work_of_separation_J_m2": 2.84, "roomiest_hole_radius_A": 2.13, "roomiest_hole_radius_in_the_bulk_A": 1.74, "repeat_in_coincidence_cells": 1, "found_by": "A search of 7,218 trials on interatomic potentials, ranked by the learned PET-MAD, varied the grains' slide, the boundary's number of atoms and its repeat, at the crystal's composition. r²SCAN relaxed the lowest candidates, and this is the lowest of those that ended soundly, or the simplest that ties with it. Another form lies within 3% of its energy."}, "in_the_perfect_crystal": [{"form": "in place of Ti", "r²SCAN": {"site_without_the_guest": {"neighbours": "10 Si at a mean 2.67 Å and 4 Ti at a mean 3.19 Å", "Voronoi_volume_A3": 14.0}, "guest_off_that_site_A": 0.76, "guest_to_neighbours_A": {"Si": [2.21, 2.21], "Ti": [2.7, 2.73]}, "guest_Voronoi_volume_A3": 15.2, "largest_move_of_the_host_A": 0.27, "guest_Bader_charge_e": -1.41}}], "at_the_boundary": [{"form": "in place of Ti, 0.2 Å from the plane", "such_places_per_nm2": 2.79, "r²SCAN": {"site_without_the_guest": {"neighbours": "8 Si at a mean 2.63 Å and 4 Ti at a mean 3.24 Å", "Voronoi_volume_A3": 15.1}, "guest_off_that_site_A": 1.48, "guest_to_neighbours_A": {"Si": [2.44, 2.47, 2.49, 2.67, 2.91, 2.99], "Ti": [2.56, 2.58, 3.07]}, "guest_Voronoi_volume_A3": 15.6, "largest_move_of_the_host_A": 1.02, "guest_Bader_charge_e": -1.03, "segregation_energy_eV": -2.46}}, {"form": "in place of Ti, 0.8 Å from the plane (the roomiest site)", "such_places_per_nm2": 2.79, "r²SCAN": {"site_without_the_guest": {"neighbours": "8 Si at a mean 2.66 Å and 5 Ti at a mean 3.24 Å", "Voronoi_volume_A3": 15.9}, "guest_off_that_site_A": 1.01, "guest_to_neighbours_A": {"Si": [2.25, 2.38, 2.44, 2.65], "Ti": [2.38, 2.54]}, "guest_Voronoi_volume_A3": 14.1, "largest_move_of_the_host_A": 1.03, "guest_Bader_charge_e": -1.34, "segregation_energy_eV": -1.94}}, {"form": "off its site, 0.5 Å from the plane, with one Ti site left empty 2.9 Å away", "such_places_per_nm2": 2.79, "r²SCAN": {"site_without_the_guest": {"neighbours": "10 Si at a mean 2.67 Å and 3 Ti at a mean 3.16 Å", "Voronoi_volume_A3": 14.3}, "guest_off_that_site_A": 2.94, "guest_to_neighbours_A": {"Si": [2.25, 2.28, 2.37, 2.63, 2.77], "Ti": [2.63, 2.7, 2.91]}, "guest_Voronoi_volume_A3": 14.7, "largest_move_of_the_host_A": 1.3, "segregation_energy_eV": -1.89}}, {"form": "off its site, 1.0 Å from the plane, with one Ti site left empty 2.6 Å away", "such_places_per_nm2": 2.79, "r²SCAN": {"site_without_the_guest": {"neighbours": "10 Si at a mean 2.72 Å and 4 Ti at a mean 3.29 Å", "Voronoi_volume_A3": 15.3}, "guest_off_that_site_A": 2.62, "guest_to_neighbours_A": {"Si": [2.23, 2.32, 2.33], "Ti": [2.42, 2.44, 2.53, 3.02]}, "guest_Voronoi_volume_A3": 13.6, "largest_move_of_the_host_A": 0.64, "guest_Bader_charge_e": -1.76, "segregation_energy_eV": -1.4}}, {"form": "off its site, 0.4 Å from the plane, with one Ti site (the tightest) left empty 3.0 Å away", "such_places_per_nm2": 2.79, "r²SCAN": {"site_without_the_guest": {"neighbours": "10 Si at a mean 2.65 Å and 4 Ti at a mean 3.19 Å", "Voronoi_volume_A3": 13.8}, "guest_off_that_site_A": 2.96, "guest_to_neighbours_A": {"Si": [2.25, 2.28, 2.38, 2.6], "Ti": [2.55, 2.56, 2.78]}, "guest_Voronoi_volume_A3": 14.3, "largest_move_of_the_host_A": 1.5, "guest_Bader_charge_e": -1.67, "segregation_energy_eV": -1.14}}, {"form": "in place of Ti, 4.2 Å from the plane", "such_places_per_nm2": 2.79, "r²SCAN": {"site_without_the_guest": {"neighbours": "10 Si at a mean 2.67 Å and 4 Ti at a mean 3.21 Å", "Voronoi_volume_A3": 14.0}, "guest_off_that_site_A": 0.73, "guest_to_neighbours_A": {"Si": [2.19, 2.2, 2.54], "Ti": [2.62, 2.81]}, "guest_Voronoi_volume_A3": 14.6, "largest_move_of_the_host_A": 0.64, "guest_Bader_charge_e": -1.53, "segregation_energy_eV": -0.86}}], "lowest_form": {"segregation_energy_eV": {"r²SCAN": -2.46, "PBEsol": -2.39, "RPBE": -2.15}, "agreement": "The methods agree on the sign. In r²SCAN, PBEsol and RPBE the boundary binds the guest. They span 0.31 eV, or 13% of the largest."}, "cohesion": {"method": "The cell is parted at a weak cut, though not the weakest, by 13 Å of vacuum, with a dipole correction, and relaxed. The change in the work of separation is the guest's energy on the faces less that in its lowest form at the boundary (Rice and Wang's measure), so a positive one strengthens it and a negative one embrittles it. This is ideal brittle parting, with no plasticity, and it matters only as far as the guest gathers there. r²SCAN relaxed 2 of the potential's forms on the faces.", "lab_check": "Too few measurements could be compared to pass or fail our changes to cohesion in conducting compounds. r²SCAN had the right sign for 0 of 2 guests that mechanical tests find to strengthen NiAl's boundaries, or for 2 of 2 with the guest left where the cut finds it. No other compound was checked.", "doubts": ["Some of these results are doubtful; see the notes after them."], "with_the_guest_in_its_lowest_form_on_or_just_under_either_face": {"form": "in place of Ti, 0.9 Å beneath the outermost plane of a face that ends in Si, though open to the vacuum", "r²SCAN": {"site_without_the_guest": {"neighbours": "6 Si at a mean 2.63 Å and 2 Ti at a mean 3.12 Å"}, "guest_off_that_site_A": 0.56, "guest_to_neighbours_A": {"Si": [2.22, 2.25], "Ti": [2.77, 2.79]}, "largest_move_of_the_host_A": 1.37, "guest_Bader_charge_e": -1.4, "change_in_work_function_eV": 0.35, "segregation_energy_eV": -4.6}}, "with_the_guest_left_where_that_cut_finds_it": {"form": "in the outermost plane of a face that ends in Si, with one Ti site left empty 2.1 Å away", "r²SCAN": {"site_without_the_guest": {"neighbours": "7 Si at a mean 2.66 Å and 3 Ti at a mean 3.19 Å"}, "guest_off_that_site_A": 2.14, "guest_to_neighbours_A": {"Si": [2.29, 2.31, 2.42], "Ti": [2.54, 3.12]}, "largest_move_of_the_host_A": 2.0, "guest_Bader_charge_e": -1.33, "change_in_work_function_eV": -0.26, "segregation_energy_eV": -3.42}, "change_in_work_of_separation_eV_per_guest": {"r²SCAN": -0.95, "PBEsol": -0.91, "RPBE": -0.97}}, "notes_on_the_results": {"doubts": ["So its faces are metastable, and the value of a guest that disturbs them is unsure by up to about 0.5 eV."]}}, "structure": {"about": "The lowest form at the boundary, relaxed in r²SCAN, in Å, from the guest outwards. The boundary is normal to z.", "cell": [[9.515, 0.0, 0.0], [3.6, 7.522, 0.0], [0.0, 0.0, 28.52]], "atoms": "P 0.00 0.00 0.00; Si 2.05 -1.13 0.71; Si 1.04 1.88 1.21; Si -2.19 1.18 -0.20; Ti -0.22 -2.08 1.47; Ti -1.26 0.75 2.12; Si -1.38 -1.59 -1.63; Si 1.09 1.82 -1.98; Si -2.59 -1.17 0.92; Ti -1.35 0.78 -2.65; Si 1.08 -0.42 2.94; Si -1.17 3.12 0.83; Si 3.42 0.59 -0.37; Si -1.14 3.04 -1.48; Si 1.05 -0.28 -3.47; Si 1.02 -2.58 -2.53; Ti -3.83 -0.44 -1.12; Ti 3.42 0.72 2.09; Ti 2.24 -3.49 -0.34; Si 3.49 -1.65 -1.66; Si -1.37 -1.53 3.68; Ti -2.54 -3.47 -0.36; Ti 1.01 1.98 3.85; Ti 3.45 0.80 -2.81; Si 3.33 3.00 0.77; Si 2.21 -3.31 2.28; Si -1.41 3.10 3.22; Si -1.35 -1.41 -4.28; Si -3.76 1.95 -2.09; Si -3.74 -0.40 2.93; Si -2.54 -3.32 2.31; Si -0.11 2.55 -4.14; Si 3.55 3.04 -1.48; Si -1.31 0.79 4.68; Si -3.69 -0.32 -3.62; Si 3.37 -1.53 3.65; Si -3.77 -2.57 -2.56; Ti -1.40 -3.76 -3.39; Ti 1.02 -2.65 4.46; Si 0.98 -0.30 5.44; Si 3.36 3.09 3.18; Si 2.16 1.50 -4.91; Ti -5.00 -2.03 1.41; Si 3.33 -1.40 -4.28; Ti -2.54 3.75 -3.38; Ti -0.16 0.34 -5.68; Ti -3.73 1.98 3.86; Si -2.56 1.49 -4.90; Ti 1.00 -2.55 -5.09; Si 3.44 0.80 4.66; Si 5.59 1.94 1.32; Ti -3.74 -2.64 4.47; Ti -1.37 -1.44 6.22; Si -0.19 2.61 6.02; Si -3.77 -0.29 5.43; Si 4.61 2.61 -4.20; Si 2.23 3.72 5.29; Ti -3.75 -2.58 -5.11; Si 2.23 -0.80 -6.47; Si -2.54 3.73 5.30; Si -2.52 -0.80 -6.46; Si -1.35 -3.72 -5.92; Si -0.21 2.69 -6.66; Ti 3.39 -1.44 6.21; Ti 2.21 1.46 6.80; Ti 4.58 0.35 -5.71; Ti -2.54 1.46 6.81; Si -0.21 -1.91 -7.24; Si 1.03 -2.60 7.01; Si -0.14 0.31 7.60; Ti 2.19 1.56 -7.46; Si 4.56 2.61 6.01; Ti -2.56 1.55 -7.45; Si -0.16 0.41 -8.24; Si -3.73 -2.60 7.02; Si 4.55 2.70 -6.68; Si 2.17 -0.80 8.34; Si -1.41 -3.70 7.79; Si -2.59 -0.80 8.35; Ti 2.18 -3.07 -8.04; Si 4.62 0.31 7.59; Ti -0.16 2.66 8.56; Ti -2.58 -3.07 -8.04; Si -4.98 -1.90 -7.24; Si 2.17 -0.70 -8.96; Si -6.11 -3.71 -5.91; Si -2.59 -0.70 -8.96; Ti -0.19 -1.94 9.16; Si 4.60 0.41 -8.25; Si -1.34 3.31 -8.82; Si 2.25 1.50 9.35; Si -2.51 1.51 9.35; Si 0.97 2.22 -9.60; Ti -0.23 -1.86 -9.78; Si 3.41 3.32 -8.83; Ti 4.60 2.66 8.56; Si -0.21 0.42 10.11; Ti -1.38 1.03 -10.42; Ti -4.94 -1.94 9.17; Si -6.17 -3.70 7.79; Si 2.22 -3.11 9.97; Si -2.54 -3.11 9.97; Ti 3.38 1.03 -10.42; Si 4.55 0.42 10.11; Si 1.03 -0.10 -11.08; Ti 2.22 -0.76 10.88; Ti -4.99 -1.86 -9.78; Si 2.16 -2.94 -10.58; Ti -2.53 -0.76 10.88; Si -1.39 3.31 10.69; Si -2.60 -2.95 -10.58; Si 5.72 2.22 -9.60; Si 3.37 3.31 10.69; Si -3.73 -0.10 -11.08; Ti 1.02 2.20 11.49; Si -0.16 -1.96 11.74; Si -1.40 3.40 -11.33; Si -1.42 -1.15 -11.96; Si 3.36 3.40 -11.33; Ti 0.92 2.26 -12.13; Si -1.38 1.04 12.28; Si 3.34 -1.15 -11.96; Si 3.38 1.04 12.28; Si 0.87 -0.03 12.79; Si -4.92 -1.95 11.74; Ti 0.97 -2.41 -12.77; Ti 5.78 2.21 11.49; Si 2.08 -2.91 12.64; Si -1.36 1.10 -13.10; Si -2.68 -2.91 12.64; Si -3.89 -0.03 12.79; Si 1.08 0.01 -13.47; Ti -3.79 -2.41 -12.77; Si 3.40 1.10 -13.10; Ti 5.68 2.26 -12.13; Ti -1.33 3.37 13.23; Si -1.44 -3.30 -13.29; Si -3.68 0.01 -13.47; Ti -1.37 -1.10 13.93; Ti 3.43 3.37 13.23; Si 1.02 2.41 13.93; Ti 3.38 -1.10 13.93; Si -6.20 -3.30 -13.29; Si 5.77 2.41 13.93"}, "run_times": ["relaxations with the learned potential PET-MAD, which propose the guest's sites, 3 runs (96 to 144 atoms): 131 to 300 s each on 16 vCPUs (AMD EPYC, Intel Xeon).", "r²SCAN relaxation, 24 runs (96 to 144 atoms): 70 to 1,050 s each on 8 vCPUs (AMD EPYC, Intel Xeon).", "r²SCAN single point, with a search for lower electronic states, in the DFT code, 2 runs (96 atoms): 284 to 979 s each on 8 vCPUs (AMD EPYC, Intel Xeon).", "PBEsol stresses of the perfect crystal, for its lattice, in the DFT code (6 atoms): 76 s on 16 vCPUs (AMD EPYC).", "PBEsol single point, with a search for lower electronic states, in the DFT code, 2 runs (96 atoms): 136 to 220 s each on 8 vCPUs (AMD EPYC).", "RPBE stresses of the perfect crystal, for its lattice, in the DFT code (6 atoms): 59 s on 16 vCPUs (AMD EPYC).", "RPBE single point, with a search for lower electronic states, in the DFT code, 2 runs (96 atoms): 115 to 164 s each on 8 vCPUs (AMD EPYC, Intel Xeon).", "r²SCAN single point, with a search for lower electronic states, in the DFT code (144 atoms): 31 s on one H200.", "r²SCAN single point, with a search for lower electronic states, in the DFT code, 8 runs (144 atoms): 413 to 2,038 s each on 16 vCPUs (Intel Xeon).", "PBEsol single point, with a search for lower electronic states, in the DFT code, 3 runs (144 atoms): 187 to 366 s each on 16 vCPUs (AMD EPYC, Intel Xeon).", "PBEsol single point, with a search for lower electronic states, in the DFT code (144 atoms): 20 s on one H200.", "RPBE single point, with a search for lower electronic states, in the DFT code, 3 runs (144 atoms): 166 to 409 s each on 16 vCPUs (AMD EPYC).", "RPBE single point, with a search for lower electronic states, in the DFT code, 2 runs (144 atoms): 18 to 22 s each on one H200.", "r²SCAN single point, with a search for lower electronic states, in the DFT code (144 atoms): 60 s on one H100.", "PBEsol single point, with a search for lower electronic states, in the DFT code (144 atoms): 24 s on one H100."]}